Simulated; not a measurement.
{"series": "the step X–Y + H₂ → X–H + H–Y (X and Y are the bond's own atoms), at the bonds of one interface in a stack of Si₄O₅N₂ on Si(001), at interface 1, Si(001) under Si₄O₅N₂", "what_changes": "the bond", "about": "These values are gathered from the members' own records, and the series may have further members that aren't given here. A pair of members is compared in the methods that have both. The methods disagree on it if two put it in opposite orders, each by more than any stated margin, and it's otherwise too close to tell if one is within that margin. Signs are counted likewise. A percentage is null where the mean size is within the margin. Agreement between methods doesn't show that they're right.", "quantities": [{"quantity": "the barrier from the start, in eV", "methods_and_checks": ["Plane-wave PAW DFT, with waves that fade out about a cutoff of 510 eV and end at 561, the one k-point (¼, ¼, ¼) and 0.01 eV of Gaussian smearing. A learned potential proposed each route, and r²SCAN and HSE06 each relaxed its ends and its elastic band, unless a member's note says otherwise. The other hybrids are single points on HSE06's path, and the other functionals on r²SCAN's. Each member has its own lowest route, so the partner atoms can differ, as well as what the series changes. A route has a start and an end. Each is this route's own local minimum, with the reactants or the products side by side, and their lowest form can lie well under it. Against 10 measured activation energies of H₂'s reaction with dangling bonds and of the H's loss, with zero-point terms, HSE06 was 0.35 eV off on average (16% of their size). That missed our marks, but beat predicting no change between like cases. The others' mean misses were: HISS 0.36 eV (17%), r²SCAN 0.39 eV (18%). At the Si and Ge of a channel, its barriers counted from H₂ in the gas were on average 0.33 eV too low (21%), and its energies to free an H atom 0.48 eV too high (18%). Some of the measured barriers count from H₂ dissolved in the oxide, which could move that first error by 0.1 eV (6%) either way. Those are all in Si, SiGe, SiC or SiO₂, and no other material's, passivant's or step's energy was checked."], "members": [{"member": "one of the stack's own Si–N bonds, at Si116–N136, 0.9 Å into the Si from interface 1, Si(001) under Si₄O₅N₂", "HSE06": 1.44, "HISS": 1.64, "r²SCAN": 1.45, "r²SCAN+rVV10": 1.44, "RPBE": 1.31}, {"member": "one of the stack's own Si–O bonds, at Si115–O199, 0.7 Å into the Si from interface 1, Si(001) under Si₄O₅N₂", "HSE06": 1.16, "HISS": 1.25, "r²SCAN": 1.21, "r²SCAN+rVV10": 1.22, "RPBE": 1.08}], "agreement": {"margin": 0.05, "all methods": {"on_each_member's_sign": {"agree": 2, "disagree": 0}, "on_each_pair's_order": {"agree": 1, "disagree": 0}}, "HISS against HSE06": {"on_each_member's_sign": {"agree": 2, "disagree": 0}, "on_each_pair's_order": {"agree": 1, "disagree": 0}, "mean_difference": 0.145, "mean_absolute_difference_as_percent_of_the_mean_size": 11.2, "mean_absolute_difference_in_changes_between_members_as_percent_of_their_mean_size": 39.3}, "r²SCAN against HSE06": {"on_each_member's_sign": {"agree": 2, "disagree": 0}, "on_each_pair's_order": {"agree": 1, "disagree": 0}, "mean_difference": 0.03, "mean_absolute_difference_as_percent_of_the_mean_size": 2.3, "mean_absolute_difference_in_changes_between_members_as_percent_of_their_mean_size": 14.3}, "r²SCAN+rVV10 against HSE06": {"on_each_member's_sign": {"agree": 2, "disagree": 0}, "on_each_pair's_order": {"agree": 1, "disagree": 0}, "mean_difference": 0.03, "mean_absolute_difference_as_percent_of_the_mean_size": 2.3, "mean_absolute_difference_in_changes_between_members_as_percent_of_their_mean_size": 21.4}, "RPBE against HSE06": {"on_each_member's_sign": {"agree": 2, "disagree": 0}, "on_each_pair's_order": {"agree": 1, "disagree": 0}, "mean_difference": -0.105, "mean_absolute_difference_as_percent_of_the_mean_size": 8.1, "mean_absolute_difference_in_changes_between_members_as_percent_of_their_mean_size": 17.9}}}, {"quantity": "the reverse barrier, in eV", "methods_and_checks": ["Plane-wave PAW DFT, with waves that fade out about a cutoff of 510 eV and end at 561, the one k-point (¼, ¼, ¼) and 0.01 eV of Gaussian smearing. A learned potential proposed each route, and r²SCAN and HSE06 each relaxed its ends and its elastic band, unless a member's note says otherwise. The other hybrids are single points on HSE06's path, and the other functionals on r²SCAN's. Each member has its own lowest route, so the partner atoms can differ, as well as what the series changes. A route has a start and an end. Each is this route's own local minimum, with the reactants or the products side by side, and their lowest form can lie well under it. Against 10 measured activation energies of H₂'s reaction with dangling bonds and of the H's loss, with zero-point terms, HSE06 was 0.35 eV off on average (16% of their size). That missed our marks, but beat predicting no change between like cases. The others' mean misses were: HISS 0.36 eV (17%), r²SCAN 0.39 eV (18%). At the Si and Ge of a channel, its barriers counted from H₂ in the gas were on average 0.33 eV too low (21%), and its energies to free an H atom 0.48 eV too high (18%). Some of the measured barriers count from H₂ dissolved in the oxide, which could move that first error by 0.1 eV (6%) either way. Those are all in Si, SiGe, SiC or SiO₂, and no other material's, passivant's or step's energy was checked."], "members": [{"member": "one of the stack's own Si–N bonds, at Si116–N136, 0.9 Å into the Si from interface 1, Si(001) under Si₄O₅N₂", "HSE06": 2.22, "HISS": 2.52, "r²SCAN": 2.17, "r²SCAN+rVV10": 2.16, "RPBE": 1.89}, {"member": "one of the stack's own Si–O bonds, at Si115–O199, 0.7 Å into the Si from interface 1, Si(001) under Si₄O₅N₂", "HSE06": 1.37, "HISS": 1.53, "r²SCAN": 1.24, "r²SCAN+rVV10": 1.22, "RPBE": 1.07}], "agreement": {"margin": 0.05, "all methods": {"on_each_member's_sign": {"agree": 2, "disagree": 0}, "on_each_pair's_order": {"agree": 1, "disagree": 0}}, "HISS against HSE06": {"on_each_member's_sign": {"agree": 2, "disagree": 0}, "on_each_pair's_order": {"agree": 1, "disagree": 0}, "mean_difference": 0.23, "mean_absolute_difference_as_percent_of_the_mean_size": 12.8, "mean_absolute_difference_in_changes_between_members_as_percent_of_their_mean_size": 16.5}, "r²SCAN against HSE06": {"on_each_member's_sign": {"agree": 2, "disagree": 0}, "on_each_pair's_order": {"agree": 1, "disagree": 0}, "mean_difference": -0.09, "mean_absolute_difference_as_percent_of_the_mean_size": 5.0, "mean_absolute_difference_in_changes_between_members_as_percent_of_their_mean_size": 9.4}, "r²SCAN+rVV10 against HSE06": {"on_each_member's_sign": {"agree": 2, "disagree": 0}, "on_each_pair's_order": {"agree": 1, "disagree": 0}, "mean_difference": -0.105, "mean_absolute_difference_as_percent_of_the_mean_size": 5.8, "mean_absolute_difference_in_changes_between_members_as_percent_of_their_mean_size": 10.6}, "RPBE against HSE06": {"on_each_member's_sign": {"agree": 2, "disagree": 0}, "on_each_pair's_order": {"agree": 1, "disagree": 0}, "mean_difference": -0.315, "mean_absolute_difference_as_percent_of_the_mean_size": 17.5, "mean_absolute_difference_in_changes_between_members_as_percent_of_their_mean_size": 3.5}}}, {"quantity": "the reaction energy, in eV", "methods_and_checks": ["Plane-wave PAW DFT, with waves that fade out about a cutoff of 510 eV and end at 561, the one k-point (¼, ¼, ¼) and 0.01 eV of Gaussian smearing. A learned potential proposed each route, and r²SCAN and HSE06 each relaxed its ends and its elastic band, unless a member's note says otherwise. The other hybrids are single points on HSE06's path, and the other functionals on r²SCAN's. Each member has its own lowest route, so the partner atoms can differ, as well as what the series changes. A route has a start and an end. Each is this route's own local minimum, with the reactants or the products side by side, and their lowest form can lie well under it. Against 10 measured activation energies of H₂'s reaction with dangling bonds and of the H's loss, with zero-point terms, HSE06 was 0.35 eV off on average (16% of their size). That missed our marks, but beat predicting no change between like cases. The others' mean misses were: HISS 0.36 eV (17%), r²SCAN 0.39 eV (18%). At the Si and Ge of a channel, its barriers counted from H₂ in the gas were on average 0.33 eV too low (21%), and its energies to free an H atom 0.48 eV too high (18%). Some of the measured barriers count from H₂ dissolved in the oxide, which could move that first error by 0.1 eV (6%) either way. Those are all in Si, SiGe, SiC or SiO₂, and no other material's, passivant's or step's energy was checked."], "members": [{"member": "one of the stack's own Si–N bonds, at Si116–N136, 0.9 Å into the Si from interface 1, Si(001) under Si₄O₅N₂", "HSE06": -0.78, "HISS": -0.87, "r²SCAN": -0.72, "r²SCAN+rVV10": -0.71, "RPBE": -0.58}, {"member": "one of the stack's own Si–O bonds, at Si115–O199, 0.7 Å into the Si from interface 1, Si(001) under Si₄O₅N₂", "HSE06": -0.21, "HISS": -0.28, "r²SCAN": -0.03, "r²SCAN+rVV10": 0.0, "RPBE": 0.02}], "agreement": {"margin": 0.05, "all methods": {"on_each_member's_sign": {"agree": 1, "disagree": 0, "too_close_to_tell": 1}, "on_each_pair's_order": {"agree": 1, "disagree": 0}}, "HISS against HSE06": {"on_each_member's_sign": {"agree": 2, "disagree": 0}, "on_each_pair's_order": {"agree": 1, "disagree": 0}, "mean_difference": -0.08, "mean_absolute_difference_as_percent_of_the_mean_size": 16.2, "mean_absolute_difference_in_changes_between_members_as_percent_of_their_mean_size": 3.5}, "r²SCAN against HSE06": {"on_each_member's_sign": {"agree": 1, "disagree": 0, "too_close_to_tell": 1}, "on_each_pair's_order": {"agree": 1, "disagree": 0}, "mean_difference": 0.12, "mean_absolute_difference_as_percent_of_the_mean_size": 24.2, "mean_absolute_difference_in_changes_between_members_as_percent_of_their_mean_size": 21.1}, "r²SCAN+rVV10 against HSE06": {"on_each_member's_sign": {"agree": 1, "disagree": 0, "too_close_to_tell": 1}, "on_each_pair's_order": {"agree": 1, "disagree": 0}, "mean_difference": 0.14, "mean_absolute_difference_as_percent_of_the_mean_size": 28.3, "mean_absolute_difference_in_changes_between_members_as_percent_of_their_mean_size": 24.6}, "RPBE against HSE06": {"on_each_member's_sign": {"agree": 1, "disagree": 0, "too_close_to_tell": 1}, "on_each_pair's_order": {"agree": 1, "disagree": 0}, "mean_difference": 0.215, "mean_absolute_difference_as_percent_of_the_mean_size": 43.4, "mean_absolute_difference_in_changes_between_members_as_percent_of_their_mean_size": 5.3}}}, {"quantity": "the top's height over the separated reactants, with the site neutral, any molecule in the gas and any carrier at the band edge of Si, in eV", "methods_and_checks": ["Plane-wave PAW DFT, with waves that fade out about a cutoff of 510 eV and end at 561, the one k-point (¼, ¼, ¼) and 0.01 eV of Gaussian smearing. A learned potential proposed each route, and r²SCAN and HSE06 each relaxed its ends and its elastic band, unless a member's note says otherwise. The other hybrids are single points on HSE06's path, and the other functionals on r²SCAN's. Each member has its own lowest route, so the partner atoms can differ, as well as what the series changes. A route has a start and an end. Each is this route's own local minimum, with the reactants or the products side by side, and their lowest form can lie well under it. Against 10 measured activation energies of H₂'s reaction with dangling bonds and of the H's loss, with zero-point terms, HSE06 was 0.35 eV off on average (16% of their size). That missed our marks, but beat predicting no change between like cases. The others' mean misses were: HISS 0.36 eV (17%), r²SCAN 0.39 eV (18%). At the Si and Ge of a channel, its barriers counted from H₂ in the gas were on average 0.33 eV too low (21%), and its energies to free an H atom 0.48 eV too high (18%). Some of the measured barriers count from H₂ dissolved in the oxide, which could move that first error by 0.1 eV (6%) either way. Those are all in Si, SiGe, SiC or SiO₂, and no other material's, passivant's or step's energy was checked."], "members": [{"member": "one of the stack's own Si–N bonds, at Si116–N136, 0.9 Å into the Si from interface 1, Si(001) under Si₄O₅N₂", "HSE06": 3.05, "HISS": 3.26, "r²SCAN": 3.05, "r²SCAN+rVV10": 2.95, "RPBE": 3.2}, {"member": "one of the stack's own Si–O bonds, at Si115–O199, 0.7 Å into the Si from interface 1, Si(001) under Si₄O₅N₂", "HSE06": 1.72, "HISS": 1.73, "r²SCAN": 1.71, "r²SCAN+rVV10": 1.62, "RPBE": 1.98}], "agreement": {"margin": 0.05, "all methods": {"on_each_member's_sign": {"agree": 2, "disagree": 0}, "on_each_pair's_order": {"agree": 1, "disagree": 0}}, "HISS against HSE06": {"on_each_member's_sign": {"agree": 2, "disagree": 0}, "on_each_pair's_order": {"agree": 1, "disagree": 0}, "mean_difference": 0.11, "mean_absolute_difference_as_percent_of_the_mean_size": 4.6, "mean_absolute_difference_in_changes_between_members_as_percent_of_their_mean_size": 15.0}, "r²SCAN against HSE06": {"on_each_member's_sign": {"agree": 2, "disagree": 0}, "on_each_pair's_order": {"agree": 1, "disagree": 0}, "mean_difference": -0.005, "mean_absolute_difference_as_percent_of_the_mean_size": 0.2, "mean_absolute_difference_in_changes_between_members_as_percent_of_their_mean_size": 0.8}, "r²SCAN+rVV10 against HSE06": {"on_each_member's_sign": {"agree": 2, "disagree": 0}, "on_each_pair's_order": {"agree": 1, "disagree": 0}, "mean_difference": -0.1, "mean_absolute_difference_as_percent_of_the_mean_size": 4.2, "mean_absolute_difference_in_changes_between_members_as_percent_of_their_mean_size": 0.0}, "RPBE against HSE06": {"on_each_member's_sign": {"agree": 2, "disagree": 0}, "on_each_pair's_order": {"agree": 1, "disagree": 0}, "mean_difference": 0.205, "mean_absolute_difference_as_percent_of_the_mean_size": 8.6, "mean_absolute_difference_in_changes_between_members_as_percent_of_their_mean_size": 8.3}}}]}